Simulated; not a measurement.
{"formula": "Rb2NaBiCl6", "space_group": "P2_1/c", "property": "relaxed structure and formation energy", "method": {"name": "r²SCAN+rVV10", "program": "dft"}, "notes": ["A learned potential took the relaxation's first steps, and DFT finished it. No distortion of lower symmetry was looked for, except any that an order of spins or orbitals brings, so the crystal may be unstable against one.", "The values with spin–orbit coupling rest on a further run, with no atom moved. All the others leave it out. In our tests on four compounds of Pb, formation energies lay 0.12 eV per atom below measured enthalpies on average without the coupling, and 0.03 below with it.", "The hull is built from a list of measured and predicted phases of these elements, in the same method. Most of those were relaxed by a learned potential and then loosely by DFT, which in a few left the potential's cell as it was.", "Without spin–orbit coupling, which lowers free atoms of Tl, Pb, Bi and Po, the cohesive energy is too high.", "A label such as Cl1 counts that element's sites, in the structure's order.", "The formation energy is relative to bcc Rb, bcc Na, rhombohedral Bi and Cl₂ molecules.", "Without spin–orbit coupling, the gap in r²SCAN+rVV10 of a compound of Pb, Bi or Po can be far wider than the real one, as it is in PbTe and Bi₂Te₃.", "With spin–orbit coupling a gap in r²SCAN+rVV10 is usually too narrow, so it needn't be nearer the real one than the gap without."], "caution": "Some of these results are doubtful; see the notes after them.", "values": {"formation_energy_eV_per_atom": -1.895, "energy_above_hull_meV_per_atom": 8, "cohesive_energy_eV_per_atom": 3.22, "band_gap_eV": 4.3, "gap_is_direct": false, "least_direct_gap_eV": 4.43, "density_g_per_cm3": 3.44, "volume_Å3_per_atom": 29.7, "magnetic_order": "none", "formation_energy_with_spin_orbit_eV_per_atom": -1.85, "band_gap_with_spin_orbit_eV": 3.3, "least_direct_gap_with_spin_orbit_eV": 3.3, "dimensions_of_bonding": 3, "is_polar": false, "nearest_neighbours_Å": {"Bi–Cl": 2.7, "Na–Cl": 2.73, "Rb–Cl": 3.27}, "neighbours": {"Rb": "8 Cl at 3.27 to 3.61 Å [1 more Cl at 4.13 Å]", "Na": "6 Cl (2 at 2.73, 2 at 2.75 and 2 at 2.77 Å) [NaCl₆ octahedron]", "Bi": "6 Cl (2 at 2.70 and 4 at 2.71 Å) [BiCl₆ octahedron]", "Cl1": "1 Bi at 2.71 Å, 1 Na at 2.77 Å and 3 Rb (1 at 3.27, 1 at 3.52 and 1 at 3.60 Å)", "Cl2": "1 Bi at 2.71 Å, 1 Na at 2.75 Å and 3 Rb (1 at 3.29, 1 at 3.54 and 1 at 3.61 Å)", "Cl3": "1 Bi at 2.70 Å, 1 Na at 2.73 Å and 2 Rb at 3.29 and 3.31 Å"}, "lowest_mixture_of_other_formulas": [{"formula": "Rb2BiCl5", "space_group": "Pnma", "share_of_atoms": 0.8, "formation_energy_eV_per_atom": -1.843, "structure_is_from": "Alexandria"}, {"formula": "NaCl", "space_group": "Fm-3m", "share_of_atoms": 0.2, "formation_energy_eV_per_atom": -2.147, "structure_is_from": "the Materials Project"}], "energy_above_that_mixture_meV_per_atom": 8}, "structure": {"cell": {"a": 7.317, "b": 7.653, "c": 12.843, "beta": 124.32}, "sites": [["Rb", "4e", 0.2293, 0.0663, 0.7498], ["Na", "2a", 0, 0, 0], ["Bi", "2d", 0.5, 0, 0.5], ["Cl", "4e", 0.1574, 0.197, 0.4594], ["Cl", "4e", 0.2671, 0.7032, 0.4612], ["Cl", "4e", 0.3296, 0.0121, 0.2509]], "relaxed_in": "r²SCAN+rVV10", "before_relaxation": {"source": "a calculated one from the Alexandria database", "space_group": "P2_1/c", "cell": {"a": 7.576, "b": 7.832, "c": 13.191, "beta": 124.88}, "sites": [["Rb", "4e", 0.2336, 0.059, 0.7496], ["Na", "2a", 0, 0, 0], ["Bi", "2d", 0.5, 0, 0.5], ["Cl", "4e", 0.1673, 0.1996, 0.4578], ["Cl", "4e", 0.2607, 0.7124, 0.4575], ["Cl", "4e", 0.3364, 0.0202, 0.2543]]}}, "notes_on_the_results": {"notes": ["Through its 6 Cl, Na shares corners with 6 Bi. Through its 6 Cl, Bi shares corners with 6 Na. That count leaves out Rb.", "Learned potentials relaxed some other structures of this formula and put them higher, and DFT didn't calculate them, so one may still be lower. The nearest is in space group Fm-3m, and is estimated to lie about 20 meV per atom higher.", "The relaxed crystal is itself among the listed phases, one from Alexandria.", "No moments survive from a start with parallel spins.", "The band gap is indirect, from Γ to the zone-boundary point k = (0.5, 0, 0). The least direct gap lies at the zone-boundary point k = (0.5, 0, 0). Here k is in the reciprocal axes of the conventional cell."], "on_the_method": {"known_error": "On compounds with a large volume per atom in our tests, it missed measured formation enthalpies by 0.06 eV per atom and volumes by 1.7% on average. Its competing phases and elements may have used any of our builds. Put on one zero, their energies agreed within 0.13 meV per atom in nine of ten, but about one magnetic run in fifty ended in another state."}}, "run_times": {"relaxation_and_ground_state": ["The learned potential PET-MAD, first guess at the structure, which DFT may not use (20 atoms): 14 s on 4 vCPUs (AMD EPYC).", "r²SCAN+rVV10 single point, 2 runs (20 atoms): 11 s (72 k-points) and 16 s (18 k-points, spin-polarised) on 16 vCPUs (Intel Xeon).", "r²SCAN+rVV10 single point (20 atoms, 12 k-points): 8 s on 4 vCPUs (AMD EPYC).", "r²SCAN+rVV10 relaxation (20 atoms, 18 k-points, 5 steps): 15 s on 16 vCPUs (Intel Xeon).", "r²SCAN+rVV10 single point with band energies, 3 runs (20 atoms, 24 k-points): from 6 s (bands at 21 k-points) to 15 s (bands at 54 k-points) on 16 vCPUs, summing to 29 s.", "r²SCAN+rVV10+SOC single point with band energies, 2 runs (20 atoms, 12 k-points): 26 s (with a search for the band edges over many further k-points) and 27 s (bands at 13 k-points) on 16 vCPUs (Intel Xeon).", "Together these used 35 vCPU-minutes."]}}